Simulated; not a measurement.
{"molecule": "Pd(hfac)2", "what": "How bis(hexafluoroacetylacetonato)palladium ionises, takes up an electron and breaks into ions, in the gas", "formula": "C10H2F12O4Pd", "ligands": {"hfac": "hexafluoroacetylacetonato"}, "about": "Each species is calculated as one molecule in vacuum, in its lowest form found. Molecules are chosen to fill series, and some have never been made.", "series": ["The ions of Pd(hfac)X, in the gas", "The ions of PdX2, in the gas", "The ions of PdH₂₋ₙ(hfac)ₙ, in the gas", "The ions of PdF₂₋ₙ(hfac)ₙ, in the gas", "The ions of Pd(OH)₂₋ₙ(hfac)ₙ, in the gas", "Ions by the loss of X from Pd(hfac)X, in the gas", "Ions by the loss of hfac from Pd(hfac)X, in the gas", "Ions by the loss of X from PdX2, in the gas"], "method": {"program": "PySCF 2.15.1, with density fitting. Our own code converges most of its orbitals, by direct minimisation, moves the atoms, and does some of its sums in a faster order.", "structures": "Relaxed in ωB97X-D3(BJ) and def2-TZVP (def2-SVP on C and H past 12 atoms), with core potentials beyond Kr, and with diffuse s and p functions for an anion. Differences of its forces gave the harmonic vibrations. Hirshfeld's charges and spins rest on spherical, spin-restricted Hartree–Fock atoms in their ground configurations, with fractional fillings.", "search": "A neutral's shapes, conformers and spins were searched with the learned potential OrbMol-v2, and then with DFT. Each ion was relaxed in its likely spins, first in def2-SVP, from the neutral's structure, from forms that the potential proposed and, with up to 8 atoms, from stretched and bent ones. It's the lowest form that any start reached, even if its bonds changed. Other isomers weren't searched for, and may lie lower.", "energies": "Differences of single points on those structures, with all electrons and scalar relativity (X2C), in x2c-TZVPPall with diffuse s, p and d functions (on H, x2c-TZVPall with a diffuse s). Each electronic state is the lowest found in ωB97X-D3(BJ), and the other methods start from it. Open shells are unrestricted, and so is a singlet where that was found to lower it. The main method is ωB97M-V, whose VV10 term is added after convergence, and B2GP-PLYP is a double hybrid. Each species has the spin that is lowest in ωB97M-V, unless all three other functionals put another lower. PBE0, and r²SCAN more so, tend to spread a hole or an extra electron too widely, which makes such ions too stable. An anion counts only if it holds its electron, in ωB97M-V and at its own structure, since the energy of one that doesn't depends on the basis.", "shared_terms": "Every method's value includes the same spin–orbit shift, from two-component X2C with Boettger's screening, in a split-valence basis, with 30% exact and 70% non-collinear Slater exchange, whose spin part is scaled where a transition metal's spin would otherwise change. In tests that scaling itself lowered a state by up to 0.14 eV (2% of an ionisation energy), and which states had it isn't recorded. The shift can also miss much of a degenerate level's lowering, which matters most in small radicals of heavy metals. Adiabatic values and thresholds are for 0 K, with the same unscaled zero-point energies. Vertical ones have none. An affinity is positive where the anion lies below the neutral.", "neutrals_whose_search_was_refined_in_PBE0-D3(BJ)_in_dft": ["Pd(hfac)2", "Pd(hfac)", "hfac"]}, "checks_against_measurements": ["On 24 measured vertical ionisation energies of transition metals' compounds (d⁰ and d¹⁰ halides and oxides, metallocenes and two carbonyls), ωB97M-V is off by a mean of 0.22 eV (2.3%), which passes the limit of 5% that was set beforehand, as do its trends. It had no case like this one, so this counts as unchecked.", "On 23 measured adiabatic ionisation energies of transition metals' compounds (small oxides, carbonyls, Cp compounds and three monofluorides), ωB97M-V is off by a mean of 0.22 eV (2.9%), which passes the limit of 5% that was set beforehand, as do its trends. It had no case like this one, so this counts as unchecked.", "On 36 measured adiabatic electron affinities of transition metals' compounds (mostly oxides and carbonyls, with only two halides), ωB97M-V is off by a mean of 0.20 eV (9.8%), which passes the limit of 12% that was set beforehand, as do its trends. It had no case like this one, so this counts as unchecked.", "On 14 measured vertical detachment energies (two thirds of them of metal halides' closed-shell anions), ωB97M-V is off by a mean of 0.13 eV (2.7%), but that is too few to judge. It gave no value for 1 more. Its mean signed error is -2.0%, and its largest is 0.22 eV. Its differences between related molecules are 17% off, and 5 of the 5 that are clearly not zero have the right sign. The other methods' mean errors are PBE0-D3(BJ) 11.1% on 14, r²SCAN-D4 15.0% on 14, B2GP-PLYP-D3(BJ) 5.4% on 14, CCSD(T) 1.2% on 14.", "On 16 measured thresholds of dissociative ionisation (of halomethanes, three hydrides and three carbonyls), ωB97M-V is off by a mean of 0.25 eV (2.1%), which passes the limit of 3% that was set beforehand, as do its trends. It had no case like this one, so this counts as unchecked.", "Vertical affinities and the other thresholds have no check of their own."], "check_of_the_search": "120 of these molecules, of up to 25 atoms, were drawn at random and calculated again from other starts, with twice the search. Of 63 main-group ones, 59 kept their ionisation energies and adiabatic affinity within 0.05 eV (about 0.5% of an ionisation energy), and in 1 a value changed by over 0.2 eV or only one search found the ion. Of 57 with a transition metal, 54 kept their ionisation energies and adiabatic affinity within 0.05 eV (about 0.5% of an ionisation energy), and in none a value changed by over 0.2 eV or only one search found the ion.", "check_in_a_second_code": "Psi4 1.11 repeated ωB97M-V's single points for 56 small molecules drawn at random, from its own first guess and with no search for the electronic state. Of 99 adiabatic ionisation energies and affinities, 88 agree within 0.02 eV (about 0.2% of an ionisation energy, or 1% of an affinity), and 9 differ by over 0.1 eV. In 8 of those Psi4's total energies are the higher, as they would be if it stopped in a higher state. The median difference is 0.3 meV. ", "doubts": ["Some of these results are doubtful; see the notes after them."], "ionisation": {"vertical_ionisation_energy": {"eV": {"ωB97M-V": 9.78, "PBE0-D3(BJ)": 9.34, "r²SCAN-D4": 8.99, "B2GP-PLYP-D3(BJ)": 9.96}, "agreement": "They agree on its sign, and span 0.97 eV (10% of ωB97M-V's).", "of_which_eV": {"spin–orbit": -0.01}}, "adiabatic_ionisation_energy": {"eV": {"ωB97M-V": 9.47, "PBE0-D3(BJ)": 9.28, "r²SCAN-D4": 9.04, "B2GP-PLYP-D3(BJ)": 9.6}, "agreement": "They agree on its sign, and span 0.56 eV (6% of ωB97M-V's).", "of_which_eV": {"zero-point": -0.05, "spin–orbit": 0.0}}, "the_ion's_relaxation_from_the_neutral's_structure_in_ωB97M-V_eV": -0.26, "the_orbital_that_is_emptied_in_ωB97M-V": {"percent_on": {"O 2p": 40, "C 2p": 38, "Pd 4d": 20}, "rms_radius_Å": 2.4, "without_that_electron_it_is_a": "doublet"}}, "attachment": {"vertical_electron_affinity": {"eV": {"ωB97M-V": 1.63, "PBE0-D3(BJ)": 1.93, "r²SCAN-D4": 1.87, "B2GP-PLYP-D3(BJ)": 1.86}, "agreement": "They agree on its sign, and span 0.30 eV (18% of ωB97M-V's).", "of_which_eV": {"spin–orbit": 0.0}}, "adiabatic_electron_affinity": {"eV": {"ωB97M-V": 2.87, "PBE0-D3(BJ)": 2.66, "r²SCAN-D4": 2.48, "B2GP-PLYP-D3(BJ)": 2.8}, "agreement": "They agree on its sign, and span 0.39 eV (14% of ωB97M-V's).", "of_which_eV": {"zero-point": 0.12, "spin–orbit": -0.01}}, "anion's_vertical_detachment_energy": {"eV": {"ωB97M-V": 4.03, "PBE0-D3(BJ)": 3.85, "r²SCAN-D4": 3.55, "B2GP-PLYP-D3(BJ)": 4.15}, "agreement": "They agree on its sign, and span 0.60 eV (15% of ωB97M-V's).", "of_which_eV": {"spin–orbit": -0.03}}, "the_ion's_relaxation_from_the_neutral's_structure_in_ωB97M-V_eV": -1.13, "the_extra_electron's_orbital_in_the_relaxed_anion_in_ωB97M-V": {"percent_on": {"Pd 4d": 64, "O 2p": 26}, "rms_radius_Å": 1.7, "without_that_electron_it_is_a": "singlet"}}, "breaking": {"a_threshold_is": "The least energy that an electron has to bring, for two parts at rest in their lowest forms. An ion can appear later than that, since no barrier or rate of breaking is calculated, and attachment happens only at the molecule's resonances, which aren't calculated either. A negative threshold means that the step gives out energy. To break a bond into neutrals or an ion pair, an electron usually has to excite the molecule first, which can take several eV more than the energy given. Only the breaks that are listed were calculated, and another, such as one within a ligand or the loss of H2 or HX, may need less.", "breaks": [{"parts": [{"species": "Pd(hfac)", "name": "(hexafluoroacetylacetonato)palladium", "spins": {"Pd(hfac)": "doublet", "Pd(hfac)⁺": "singlet", "Pd(hfac)⁻": "singlet"}, "in_ωB97M-V_eV": {"adiabatic ionisation energy": 8.9, "adiabatic electron affinity": 1.8}}, {"species": "hfac", "name": "the neutral radical of the hexafluoroacetylacetonato ligand", "spins": {"hfac": "doublet", "hfac⁺": "singlet", "hfac⁻": "singlet"}, "in_ωB97M-V_eV": {"adiabatic ionisation energy, to hfac⁺ (rearranged)": 9.98, "adiabatic electron affinity": 4.0}, "notes": ["hfac⁺ has 1 new C–O contact at a bonding distance (1.57 Å).", "In the search's def2-SVP, the lowest form with the neutral's bonds is a triplet 0.9 eV higher, which may not be a minimum.", "In ωB97M-V the form found of hfac⁺ lies 0.07 eV above CF3C(O)CHCO and CF3⁺, so it's at best metastable, and a loose complex of those would be lower."]}], "thresholds": [{"bond dissociation energy at 0 K": "Pd(hfac)2 → Pd(hfac) + hfac", "eV": {"ωB97M-V": 3.32, "PBE0-D3(BJ)": 3.5, "r²SCAN-D4": 3.89, "B2GP-PLYP-D3(BJ)": 3.67}, "agreement": "They agree on its sign, and span 0.57 eV (17% of ωB97M-V's).", "of_which_eV": {"zero-point": -0.16, "spin–orbit": 0.0}}, {"dissociative ionisation": "e⁻ + Pd(hfac)2 → Pd(hfac)⁺ + hfac + 2 e⁻", "eV": {"ωB97M-V": 12.22, "PBE0-D3(BJ)": 12.19, "r²SCAN-D4": 12.29, "B2GP-PLYP-D3(BJ)": 12.5}, "agreement": "They agree on its sign, and span 0.31 eV (3% of ωB97M-V's).", "of_which_eV": {"zero-point": -0.14, "spin–orbit": -0.01}, "dissociation_energy_of_Pd(hfac)2⁺_into_these_in_ωB97M-V_eV": 2.75}, {"dissociative ionisation": "e⁻ + Pd(hfac)2 → Pd(hfac) + hfac⁺ (rearranged) + 2 e⁻", "eV": {"ωB97M-V": 13.31, "PBE0-D3(BJ)": 13.54, "r²SCAN-D4": 13.95, "B2GP-PLYP-D3(BJ)": 13.64}, "agreement": "They agree on its sign, and span 0.64 eV (5% of ωB97M-V's).", "of_which_eV": {"zero-point": -0.13, "spin–orbit": 0.0}, "dissociation_energy_of_Pd(hfac)2⁺_into_these_in_ωB97M-V_eV": 3.84}, {"dissociative attachment": "e⁻ + Pd(hfac)2 → Pd(hfac)⁻ + hfac", "eV": {"ωB97M-V": 1.53, "PBE0-D3(BJ)": 1.78, "r²SCAN-D4": 2.18, "B2GP-PLYP-D3(BJ)": 1.74}, "agreement": "They agree on its sign, and span 0.65 eV (42% of ωB97M-V's).", "of_which_eV": {"zero-point": -0.22, "spin–orbit": 0.03}, "dissociation_energy_of_Pd(hfac)2⁻_into_these_in_ωB97M-V_eV": 4.4}, {"dissociative attachment": "e⁻ + Pd(hfac)2 → Pd(hfac) + hfac⁻", "eV": {"ωB97M-V": -0.68, "PBE0-D3(BJ)": -0.49, "r²SCAN-D4": -0.13, "B2GP-PLYP-D3(BJ)": -0.5}, "agreement": "They agree on its sign, and span 0.55 eV (81% of ωB97M-V's).", "of_which_eV": {"zero-point": -0.15, "spin–orbit": 0.0}, "dissociation_energy_of_Pd(hfac)2⁻_into_these_in_ωB97M-V_eV": 2.2}, {"ion pair": "e⁻ + Pd(hfac)2 → Pd(hfac)⁺ + hfac⁻ + e⁻", "eV": {"ωB97M-V": 8.22, "PBE0-D3(BJ)": 8.2, "r²SCAN-D4": 8.27, "B2GP-PLYP-D3(BJ)": 8.33}, "agreement": "They agree on its sign, and span 0.13 eV (2% of ωB97M-V's).", "of_which_eV": {"zero-point": -0.14, "spin–orbit": -0.01}}]}], "notes": ["In ωB97M-V the lowest dissociative ionisation here is e⁻ + Pd(hfac)2 → Pd(hfac)⁺ + hfac + 2 e⁻, at 12.22 eV. It's the lowest in the other methods too.", "In ωB97M-V the lowest dissociative attachment here is e⁻ + Pd(hfac)2 → Pd(hfac) + hfac⁻, at -0.68 eV. It's the lowest in the other methods too."]}, "structures": [{"species": "Pd(hfac)2", "spin": "singlet", "in_ωB97X-D3(BJ)": {"parts": [{"part": "Pd", "count": 1, "Hirshfeld_charge_e": 0.7}, {"part": "hfac", "count": 2, "distances_Å": {"Pd–O": [1.981, 1.982]}, "Hirshfeld_charge_e": -0.35}], "angles_degrees": {"O–Pd–O": [86, 94, 180]}, "zero_point_energy_eV": 3.749, "atoms_Å": "Pd 0.000 0.000 0.000; F -2.476 3.196 2.296; C -3.199 2.323 1.582; F -4.221 2.987 1.023; F -3.704 1.407 2.417; C -2.301 1.639 0.526; O -1.355 0.993 1.051; C -2.606 1.798 -0.830; C -1.836 1.217 -1.844; C -2.238 1.450 -3.318; F -1.253 2.091 -3.960; F -2.449 0.277 -3.926; F -3.355 2.185 -3.429; O -0.806 0.499 -1.740; H -3.471 2.394 -1.106; F 3.709 -1.397 -2.414; C 3.203 -2.316 -1.584; F 4.225 -2.981 -1.025; F 2.482 -3.187 -2.302; C 2.303 -1.636 -0.527; O 1.355 -0.992 -1.052; C 2.607 -1.797 0.829; C 1.836 -1.219 1.843; C 2.236 -1.454 3.318; F 3.353 -2.189 3.428; F 1.251 -2.097 3.958; F 2.447 -0.282 3.927; O 0.806 -0.501 1.740; H 3.473 -2.393 1.105"}}, {"species": "Pd(hfac)2⁺", "spin": "doublet", "⟨S²⟩_in_ωB97M-V": 0.77, "spins_relaxed": ["doublet", "quartet"], "starts_relaxed": {"by the learned potential": 28, "by DFT": 4}, "in_ωB97X-D3(BJ)": {"parts": [{"part": "Pd", "count": 1, "Hirshfeld_charge_e": 0.74, "Hirshfeld_spin": 0.06}, {"part": "hfac", "count": 1, "distances_Å": {"Pd–O": [1.935, 1.935]}, "Hirshfeld_charge_e": -0.13, "Hirshfeld_spin": 0.01}, {"part": "hfac", "count": 1, "distances_Å": {"Pd–O": [2.036, 2.036]}, "Hirshfeld_charge_e": 0.38, "Hirshfeld_spin": 0.93}], "angles_degrees": {"O–Pd–O": [88, 90, 94, 178]}, "zero_point_energy_eV": 3.7, "atoms_Å": "Pd 0.000 0.000 0.000; F -4.422 -1.038 -0.519; C -3.972 -0.164 -1.421; F -4.905 0.765 -1.628; F -3.732 -0.803 -2.569; C -2.652 0.468 -0.912; O -1.776 -0.414 -0.646; C -2.539 1.854 -0.803; C -1.365 2.468 -0.368; C -1.287 4.012 -0.272; F -0.955 4.359 0.973; F -0.351 4.455 -1.115; F -2.453 4.577 -0.584; O -0.274 1.915 -0.021; H -3.392 2.475 -1.066; F 4.159 1.359 1.491; C 4.135 0.044 1.451; F 4.358 -0.462 2.669; F 5.072 -0.412 0.612; C 2.756 -0.476 0.959; O 1.888 0.351 0.676; C 2.605 -1.918 0.872; C 1.391 -2.575 0.422; C 1.415 -4.129 0.403; F 1.622 -4.555 1.653; F 2.436 -4.520 -0.366; F 0.282 -4.612 -0.062; O 0.361 -2.003 0.065; H 3.456 -2.544 1.160"}}, {"species": "Pd(hfac)2⁻", "spin": "doublet", "⟨S²⟩_in_ωB97M-V": 0.75, "spins_relaxed": ["doublet", "quartet"], "starts_relaxed": {"by the learned potential": 24, "by DFT": 4}, "in_ωB97X-D3(BJ)": {"parts": [{"part": "Pd", "count": 1, "Hirshfeld_charge_e": 0.52, "Hirshfeld_spin": 0.83}, {"part": "hfac", "count": 2, "distances_Å": {"Pd–O": [2.212, 2.213]}, "Hirshfeld_charge_e": -0.76, "Hirshfeld_spin": 0.09}], "angles_degrees": {"O–Pd–O": [86, 94, 180]}, "zero_point_energy_eV": 3.628, "atoms_Å": "Pd 0.000 0.000 0.000; F -2.777 3.416 2.185; C -3.446 2.473 1.492; F -4.499 3.088 0.910; F -3.948 1.597 2.381; C -2.499 1.759 0.489; O -1.580 1.140 1.051; C -2.790 1.911 -0.882; C -2.020 1.345 -1.918; C -2.480 1.633 -3.374; F -1.516 2.284 -4.053; F -2.733 0.484 -4.030; F -3.598 2.388 -3.457; O -1.002 0.636 -1.867; H -3.658 2.504 -1.156; F 3.949 -1.596 -2.381; C 3.447 -2.473 -1.492; F 4.499 -3.089 -0.909; F 2.777 -3.416 -2.185; C 2.499 -1.759 -0.489; O 1.580 -1.140 -1.051; C 2.791 -1.911 0.882; C 2.021 -1.345 1.918; C 2.481 -1.632 3.374; F 3.599 -2.387 3.457; F 1.517 -2.283 4.053; F 2.734 -0.484 4.030; O 1.002 -0.636 1.867; H 3.658 -2.504 1.156"}}], "notes_on_the_results": {"doubts": ["In PBE0-D3(BJ) and r²SCAN-D4, Pd(hfac)2⁻ at the neutral's structure slid away from the electronic state that it started in."]}, "run_times": ["ωB97X-D3(BJ) relaxations of a neutral species, with its vibrations, and its single points in four functionals and with spin–orbit coupling, and its ions at that structure, its Hartree–Fock orbitals and its dipole in small fields, in PySCF (29 atoms): 25,873 s on 60 vCPUs (AMD EPYC).", "search over the ions' shapes, conformers and spins, with the learned potential OrbMol-v2, 3 runs (14 to 29 atoms): 68 to 252 s each on 4 vCPUs (AMD EPYC).", "ωB97X-D3(BJ) relaxations of a cation, with its vibrations, and its single points in four functionals and with spin–orbit coupling, in PySCF (29 atoms): 9,047 s on 60 vCPUs (AMD EPYC).", "ωB97X-D3(BJ) relaxations of an anion, with its vibrations, and its single points in four functionals and with spin–orbit coupling, in PySCF (29 atoms): 17,563 s on 60 vCPUs (AMD EPYC).", "ωB97X-D3(BJ) relaxations of a neutral species, with its vibrations, and its single points in four functionals and with spin–orbit coupling, and its ions at that structure, its Hartree–Fock orbitals and its dipole in small fields, in PySCF, 2 runs (14 to 15 atoms): 1,378 to 2,769 s each on 16 vCPUs (AMD EPYC, Intel Xeon).", "ωB97X-D3(BJ) relaxations of a cation, with its vibrations, and its single points in four functionals and with spin–orbit coupling, in PySCF, 2 runs (14 to 15 atoms): 1,197 to 1,527 s each on 16 vCPUs (AMD EPYC).", "ωB97X-D3(BJ) relaxations of an anion, with its vibrations, and its single points in four functionals and with spin–orbit coupling, in PySCF, 2 runs (14 to 15 atoms): 806 to 2,457 s each on 16 vCPUs (AMD EPYC, Intel Xeon)."]}